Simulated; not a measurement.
{"formula": "RbMgRuCl6", "space_group": "P312", "property": "magnetic ground state among collinear orders", "method": {"name": "r²SCAN+rVV10", "program": "dft", "known_error": "On insulators without a U in our tests, it told rightly whether a magnet has a net moment or is an antiferromagnet in 124 of 135, missed measured ordered moments by 0.4 μB on average, and gave an order to 9 of 22 that really have none. Its competing phases and elements may have used any of our builds. Put on one zero, their energies agreed within 0.13 meV per atom in nine of ten, but about one magnetic run in fifty ended in another state."}, "notes": ["The moments are spins alone, and a site's is that within a sphere whose radius is about 0.4 of its atom's shortest bond. That holds only a third to three quarters of a 4d or 5d ion's spin.", "Without a U, the gap in r²SCAN+rVV10 of a compound with moments on an open d shell can be several times too narrow.", "The nearest spins form triangles, whose three spins can't all be opposed. So a non-collinear order, which this search leaves out, may be lower."], "caution": "Some of these results are doubtful; see the notes after them.", "structure": {"cell": {"a": 6.27, "c": 7.322}, "sites": [["Rb", "1a", 0, 0, 0], ["Mg", "1d", "1/3", "2/3", 0.5], ["Ru", "1f", "2/3", "1/3", 0.5], ["Cl", "6l", 0.3721, 0.0141, 0.3114]], "relaxed_in": "r²SCAN+rVV10", "starting_structure": "a calculated one from the Alexandria database"}, "values": {"magnetic_order": "antiferromagnetic", "kind_of_order_is_decided_in_this_method": false, "net_moment_μB_per_formula_unit": 0.0, "site_moments_μB": {"Ru": [0.73, -0.73]}, "list_of_orders_from_another_structure_or_filling": [{"order": "the ground state's order (spins opposed in 2/3 of the Ru–Ru pairs at 6.25 Å and half at 7.35 Å)", "energy_meV_per_magnetic_atom": -135}, {"order": "spins opposed in 2/3 of the Ru–Ru pairs at 6.25 Å and all at 7.35 Å", "energy_meV_per_magnetic_atom": -128}, {"order": "spins opposed in 2/3 of the Ru–Ru pairs at 6.25 Å and none at 7.35 Å", "energy_meV_per_magnetic_atom": -128}, {"order": "parallel spins", "energy_meV_per_magnetic_atom": 0}]}, "ground_state": {"method": "r²SCAN+rVV10", "program": "dft", "energy_above_hull_meV_per_atom": 44}, "notes_on_the_results": {"notes": ["By their coarse meshes of k-points, the list's energies can be several meV off.", "The magnetic order is undecided, since the lowest states are too close to rank with confidence. One of them has a net moment of 1.0 μB per formula unit, and the values are for another. Spins are opposed in 2/3 of the Ru–Ru pairs at 6.27 Å and in half at 7.32 Å. With its spins parallel, the net moment is 1.00 μB per formula unit, which counts the spin outside the spheres too.", "This is the lowest state found from eight collinear starts. The list's distances and energies, per Ru, are from rougher runs with fewer k-points, on the structure to which parallel spins first relaxed. With the two compared states relaxed and with the full k-points, this state lies 0.6 meV per Ru below parallel spins. The gap depends on the order: in r²SCAN+rVV10 and on the same k-points, another state, with a net moment of 1.0 μB per formula unit, has a gap that is 0.13 eV narrower. The list leaves out further states, from +0.9 up. In the list, the state at 0 is a metal.", "Parallel spins gain 141 meV per Ru on leaving the crystal's symmetry, under which the electrons share a degenerate level's orbitals equally. That comes from filling some of those orbitals rather than others, together with the distortion, and mostly from the filling if the atoms hardly move. The comparison of the orders allows for it.", "In its magnetic order, a distortion strains the crystal by up to 0.3% and shifts atoms by up to 0.03 Å, which is averaged out in the structure that is given.", "The list is from before parallel spins gained 141 meV per Ru, so its differences hold much of that gain, and aren't couplings of the spins.", "The ground state leaves out spin–orbit coupling, which is strong on Ru, and can change or remove the moments, and with them the order and any gap."]}}